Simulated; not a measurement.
{"formula": "PdTe2Se", "space_group": "P-1", "property": "electric field gradients and quadrupole couplings", "method": {"name": "r²SCAN+rVV10", "program": "dft", "known_error": "In our tests on 74 crystals, 83 quadrupole couplings of various elements lay typically 10% from the measured ones, and within 25% four times in five, though small ones can be far off."}, "notes": ["The gradients are for atoms at rest. Vzz is the tensor's principal value of largest size. A site's number counts its element's sites in the structure's order.", "Spin–orbit coupling is left out, which can move the gradients at and beside Te. In our tests it moved some heavy elements' by next to nothing, and Bi's in Bi₂Se₃ by over half."], "caution": "Some of these results are doubtful; see the notes after them.", "structure": {"cell": {"a": 4.088, "b": 6.932, "c": 7.974, "alpha": 101.88, "beta": 92.6, "gamma": 92.51}, "sites": [["Pd", "1a", 0, 0, 0], ["Pd", "1e", 0.5, 0.5, 0], ["Te", "2i", 0.0037, 0.3711, 0.1722], ["Te", "2i", 0.4587, 0.129, 0.8175], ["Se", "2i", 0.0934, 0.168, 0.5386]], "relaxed_in": "r²SCAN+rVV10", "starting_structure": "a calculated one from the Alexandria database"}, "values": {"sites": {"Pd1": {"Vzz_1e21_V_per_m2": null}, "Pd2": {"Vzz_1e21_V_per_m2": null}, "Te1": {"Vzz_1e21_V_per_m2": -13.6, "asymmetry": 0.33}, "Te2": {"Vzz_1e21_V_per_m2": 50.8, "asymmetry": 0.16}, "Se": {"Vzz_1e21_V_per_m2": -50.7, "asymmetry": 0.55, "Vzz_axis": "at 89° to its shortest bond (to Se)"}}}, "ground_state": {"method": "r²SCAN+rVV10", "program": "dft", "energy_above_hull_meV_per_atom": 104, "magnetic_order": "none"}, "notes_on_the_results": {"notes": ["In 10²¹ V/m², Vzz comes out as +4.6 (asymmetry 0.53) at Pd1 and +1.85 (asymmetry 0.14) at Pd2. That isn't given as a value, since it's what is left of large parts that cancel, on which our codes have disagreed.", "By Löwdin's projections, Se's p orbital along the axis of Vzz holds 1.81 electrons, and the two across it 1.19 each on average. These counts move charge from anions to cations, so they compare only between sites with like neighbours, and to about 0.03 electron. In our tests such counts followed large changes of a gradient, but not always those of about 10%.", "At Te1 and Te2, a coarser mesh of k-points may change the gradient by up to a quarter, or by 0.04 × 10²¹ V/m² where it is small."]}, "run_times": {"this_property": ["r²SCAN+rVV10 single point with electric field gradients, 2 runs (8 atoms): 30 s (864 k-points) and 99 s (1,920 k-points) on 16 vCPUs.", "r²SCAN+rVV10 single point (8 atoms, 420 k-points): 20 s on 16 vCPUs (AMD EPYC).", "Together these used 40 vCPU-minutes."]}}